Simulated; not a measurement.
{"step": "a step that forms N274–H293, which the search gave in place of Si–N + a free H atom → Si• + H–N", "site": "one of the stack's own Si–N bonds", "place": "1.1 Å into the amorphous Si₃N₄ from interface 2, the N face, (000-1), of Al₀.₂₅Ga₀.₇₅N under Si₃N₄", "stack": "Si₃N₄ on the polar faces of Al₀.₂₅Ga₀.₇₅N", "model": "The clean cell has 292 atoms and is 11.5 × 11.5 Å in the plane. It repeats 12 Å of Al₀.₂₅Ga₀.₇₅N and 11 Å of amorphous Si₃N₄, with no vacuum. In the plane the Al₀.₂₅Ga₀.₇₅N has r²SCAN's lattice constant of GaN (a = 3.184 Å). About a quarter of each plane's cations are Al, at random, but its band edges are an ordered alloy's. The film is one small network of about 3.0 g/cm³, which stands in for the glass. 10% of its atoms are H, which its band edges and permittivity leave out. Interface 1 has ten Ga–N and three Al–N bonds to the film. Interface 2 has seven N–Si bonds to the film, with three threefold N atoms left unbonded to it. Both faces' bonding was chosen by counting electrons, to fill every bond and to offset the crystal's polarisation. In r²SCAN the highest filled level, which lies mostly on N in the film, is 0.5 eV over the channel's valence edge. The cell has one twofold N atom, five fourfold N atoms and one fivefold Si atom. The cell has the bonds of a model of Si₃N₄ on the polar faces of GaN. That is one of 48 networks that were annealed by switching bonds under a model of springs, with 21 H atoms on chosen sorts of site. The learned potential PET-MAD relaxed the lowest, and r²SCAN chose among eight for a low energy, a clean gap, a small field in the channel and a usual density. The cell was aged until 47 anneals and pushes with PET-MAD proposed nothing that r²SCAN put 0.01 eV lower. r²SCAN then relaxed its atoms and its period. A real interface has many local structures, and this is only one.", "method": "Plane-wave PAW DFT in our DFT code, with waves that fade out about a cutoff of 510 eV and end at 561, the one k-point (¼, ¼, ¼) and 0.01 eV of Gaussian smearing. A model of springs sketched routes for this step, with its possible partners and the sides from which they meet. PET-MAD and another learned potential followed those, and proposed 2 routes. The meta-GGA r²SCAN took a single point at each one's top, and relaxed the ends of each, with all atoms free in a fixed lattice. It ran a climbing-image nudged elastic band of five inner images on 1 of them. The screened hybrid HSE06 then relaxed that route's ends and band again. The values in the double range-separated hybrid HISS and the long-range corrected hybrid LC-ωPBE are single points on HSE06's structures. The values in r²SCAN+rVV10 and the GGA RPBE are single points on r²SCAN's structures. The periodic images of each stage's fitted dipole are removed by this study's own model of layered dielectrics. Every functional's start, top and end were solved with a search for lower electronic states. This is one step at one site of one model, and another mechanism can be lower. The energies have no vibrations, tunnelling or temperature.", "known_errors": "Against 10 measured activation energies of H₂'s reaction with dangling bonds and of the H's loss, with zero-point terms, HSE06 was 0.35 eV off on average (16% of their size). That missed our marks, but beat predicting no change between like cases. The others' mean misses were: HISS 0.36 eV (17%), r²SCAN 0.39 eV (18%). At the Si and Ge of a channel, its barriers counted from H₂ in the gas were on average 0.33 eV too low (21%), and its energies to free an H atom 0.48 eV too high (18%). Some of the measured barriers count from H₂ dissolved in the oxide, which could move that first error by 0.1 eV (6%) either way. Those are all in Si, SiGe, SiC or SiO₂, and no other material's, passivant's or step's energy was checked. In 162 cases drawn at random, a wider search from another seed found a top over 0.1 eV lower in r²SCAN for 11, by up to 1.05 eV (65% of its barrier). In 124 cases, VASP's r²SCAN barrier on the same structures differed by 0.01 eV on average (0.9%).", "notes": ["The path was begun for the named step, so a more direct one between these ends can be much lower.", "In HSE06 and r²SCAN the step between the relaxed ends differs from its name, as Si188–N274 is bonded at both ends.", "In HSE06 and r²SCAN the program warned that an end may lie above its minimum, which would make the barrier from it too low.", "In HSE06 and r²SCAN the start lies under 0.03 eV below the top, and so is hardly a minimum.", "In HSE06 the path from the start has to climb at least 1.06 eV out of a well past the top, which is more than its barrier. So no rate is given that way.", "In HSE06 the path passes a well of at least 1.06 eV, so it is more than one step, and only one of its tops was climbed.", "In HSE06 the path dips at least 0.90 eV under its end on that side of the top, so the barrier from that dip is higher.", "In r²SCAN the path from the start has to climb at least 1.01 eV out of a well past the top, which is more than its barrier. So no rate is given that way.", "In r²SCAN the path passes a well of at least 1.01 eV, so it is more than one step, and only one of its tops was climbed.", "In r²SCAN the path dips at least 0.87 eV under its end on that side of the top, so the barrier from that dip is higher.", "In HSE06, HISS, LC-ωPBE, r²SCAN, r²SCAN+rVV10 and RPBE the end has spin or a change of bonds elsewhere in the stack. Its energy then depends on this thin cell, so no barrier or reaction energy uses it.", "In RPBE the top's final energy lies 0.03 eV under an end's, which stands for it."], "conventions": "The reaction energy is the end's less the start's. Each is this route's own local minimum, with the reactants or the products side by side, and their lowest form can lie well under it. Atoms keep their numbers in the clean stack, but for added ones and the site's own H, which follow those, and z runs across the layers. Each near atom is given in one periodic image, so a bond may cross the cell's edge. An IAO charge is an atom's charge in our DFT code's intrinsic atomic orbitals.", "bonds_in_HSE06": {"formed": ["N274–H293"]}, "barrier_eV": {"HSE06": 0.0, "HISS": 0.02, "LC-ωPBE": 0.03, "r²SCAN": 0.02, "r²SCAN+rVV10": 0.01, "RPBE": 0.0}, "eV over the neutral site alone and a free H atom": {"start": {"HSE06": -0.17, "HISS": -0.13, "LC-ωPBE": -0.12, "r²SCAN": -0.38, "r²SCAN+rVV10": -0.47, "RPBE": -0.06}, "top": {"HSE06": -0.17, "HISS": -0.11, "LC-ωPBE": -0.1, "r²SCAN": -0.37, "r²SCAN+rVV10": -0.46, "RPBE": -0.06}}, "agreement_of_the_functionals": {"spread_of_the_barrier": "0.03 eV, where HSE06's barrier is 0.00 eV"}, "paths": {"HSE06": {"distance_along_it_angstrom": [0.0, 0.15, 0.74, 1.47, 1.88, 2.6, 3.16], "uncorrected_energy_eV": [0.0, 0.0, -1.42, -1.83, -1.79, -0.78, -0.93], "lengths_angstrom": {"Si188–N274": [1.83, 1.83, 1.82, 1.84, 1.84, 1.96, 2.03], "N274–H293": [3.01, 2.92, 2.69, 2.37, 2.18, 1.39, 1.06]}}, "r²SCAN": {"distance_along_it_angstrom": [0.0, 0.26, 0.8, 1.46, 1.91, 2.63, 3.15], "uncorrected_energy_eV": [0.0, 0.02, -1.26, -1.67, -1.62, -0.66, -0.8], "lengths_angstrom": {"Si188–N274": [1.83, 1.83, 1.83, 1.84, 1.85, 1.97, 2.04], "N274–H293": [3.04, 2.88, 2.67, 2.37, 2.16, 1.37, 1.06]}}}, "hydrogen's_vibrations_in_r²SCAN": {"moving_atoms_with_all_others_held": ["H293"], "harmonic_modes_per_cm": {"start": [468, 508, 652], "top": ["657i", 510, 680], "end": [1184, 1256, 2614]}, "zero_point_energy_to_add_eV": {"barrier": {"H": -0.027, "D": -0.019}, "reverse_barrier": {"H": -0.24, "D": -0.169}, "reaction_energy": {"H": 0.212, "D": 0.15}}}, "electrons_in_HSE06": {"gap of Al₀.₂₅Ga₀.₇₅N, eV": 3.72, "start": {"iao_charges": {"H293": -0.1, "Si188": 1.49, "N274": -1.08}, "hirshfeld_spins": {"H293": 0.39, "N1": 0.27}, "localised orbitals over the valence edge of Al₀.₂₅Ga₀.₇₅N": [{"eV": 2.11, "spin": "up", "filling": 1.0, "largest_shares": {"H293": 0.41, "N1": 0.32}}]}, "top": {"iao_charges": {"H293": -0.09, "Si188": 1.49, "N274": -1.08}, "hirshfeld_spins": {"H293": 0.35, "N1": 0.25}, "localised orbitals over the valence edge of Al₀.₂₅Ga₀.₇₅N": [{"eV": 2.78, "spin": "up", "filling": 1.0, "largest_shares": {"H293": 0.41, "N1": 0.28}}]}, "end": {"iao_charges": {"H293": 0.31, "Si188": 1.49, "N274": -0.9}, "hirshfeld_spins": {"Si221": 0.43, "N9": 0.11, "N251": 0.1}}}, "ends_in_HSE06": {"start": [{"atom": "H293", "bonds_angstrom": {}}, {"atom": "Si188", "bonds_angstrom": {"N249": 1.702, "N4": 1.729, "N259": 1.756, "N274": 1.829}, "bond_angles_degrees": [102.6, 104.9, 105.9, 109.5, 110.5, 123.1]}, {"atom": "N274", "bonds_angstrom": {"Si187": 1.733, "Si192": 1.745, "Si188": 1.829}, "bond_angles_degrees": [104.9, 123.7, 126.9]}], "end": [{"atom": "H293", "bonds_angstrom": {"N274": 1.058}}, {"atom": "Si188", "bonds_angstrom": {"N249": 1.682, "N4": 1.705, "N259": 1.711, "N274": 2.03}, "bond_angles_degrees": [95.6, 103.8, 109.0, 110.8, 113.9, 123.1]}, {"atom": "N274", "bonds_angstrom": {"H293": 1.058, "Si187": 1.821, "Si192": 1.834, "Si188": 2.03}, "bond_angles_degrees": [94.5, 103.8, 103.9, 105.7, 121.9, 123.5]}]}, "near_atoms_in_HSE06_angstrom": {"start": {"H293": [0.01, -0.13, -0.08], "N1": [0.15, 0.67, 1.46], "Al22": [-0.22, -1.07, 1.86], "H162": [-2.0, -1.57, 0.28], "H164": [1.13, -2.34, 0.29], "H172": [-1.15, -0.37, -2.34], "N15": [-1.98, -1.56, 1.3], "Al16": [-1.12, 1.93, 1.83], "N6": [1.08, -2.35, 1.32], "N274": [0.46, 2.73, -0.92], "Ga17": [1.9, 1.13, 1.91], "Si187": [-0.07, 2.03, -2.41], "N251": [-1.69, 1.38, -2.33], "N292": [0.94, 0.76, -2.97], "N249": [2.86, 1.38, -0.99], "Si188": [2.22, 2.85, -0.43], "Si220": [2.57, 1.17, -2.67], "Si192": [-0.83, 3.79, -0.43], "N4": [2.34, 2.94, 1.29], "N2": [-0.75, 3.76, 1.3], "Ga18": [1.08, 4.32, 1.92], "N258": [0.1, 3.47, -3.49], "N250": [2.62, 2.73, -3.34], "N259": [3.31, 4.08, -1.05], "N254": [-0.43, 5.27, -1.14], "Ga20": [4.19, 3.42, 1.86], "Si195": [3.69, 3.81, -2.71]}, "top, those over 0.1 Å from the start": {"H293": [0.0, 0.0, 0.0]}, "end, those over 0.1 Å from the start": {"H293": [0.26, 1.75, -0.27], "N1": [0.11, 0.71, 1.36], "H162": [-2.1, -1.51, 0.3], "H172": [-1.13, -0.29, -2.45], "N274": [0.4, 2.58, -0.91], "Si187": [-0.1, 2.01, -2.57], "N251": [-1.68, 1.43, -2.57], "Si188": [2.35, 2.85, -0.41], "Si192": [-0.94, 3.74, -0.43], "N258": [0.21, 3.49, -3.47]}}, "other_routes_in_r²SCAN": ["Its start had the H atom bonded to the stack, and not free."], "run_times": ["r²SCAN relaxation in our DFT code (292 atoms): 58 s on 16 vCPUs (AMD EPYC).", "r²SCAN single point with a search for lower states in our DFT code (292 atoms): 137 s on 16 vCPUs (AMD EPYC).", "sketches of the reaction's routes from a model of springs: 5 s on 2 vCPUs (AMD EPYC).", "searches for saddles and their ends with a learned potential, and not DFT (293 atoms): 29 s on one shared H100.", "r²SCAN single point in our DFT code, 2 runs (293 atoms): 118 to 129 s each on 16 vCPUs (Intel Xeon 6975P-C).", "r²SCAN relaxation of a reaction's end in our DFT code, 2 runs (293 atoms): 461 to 582 s each on 16 vCPUs (Intel Xeon).", "search of the reaction's routes with the learned potential PET-MAD (293 atoms): 1,688 s on 16 vCPUs (AMD EPYC).", "r²SCAN relaxation of a reaction's end in our DFT code, 4 runs (293 atoms): 12 to 24 s each on one H100.", "r²SCAN elastic band in our DFT code (293 atoms): 102 s on one H100.", "r²SCAN single point with a search for lower states in our DFT code, 3 runs (293 atoms): 14 to 15 s each on one H100.", "HSE06 relaxation in our DFT code (292 atoms): 342 s on 16 vCPUs (AMD EPYC).", "HSE06 single point with a search for lower states in our DFT code (292 atoms): 37 s on one H200.", "HSE06 relaxation of a reaction's end in our DFT code, 2 runs (293 atoms): 23 to 26 s each on one H100.", "HSE06 elastic band in our DFT code (293 atoms): 261 s on one H100.", "HSE06 single point with a search for lower states in our DFT code, 3 runs (293 atoms): 40 to 50 s each on one H100.", "HISS single point with a search for lower states in our DFT code, 3 runs (293 atoms): 49 to 61 s each on one H100.", "HISS single point with a search for lower states in our DFT code (292 atoms): 59 s on one H200.", "RPBE single point with a search for lower states in our DFT code, 3 runs (293 atoms): 13 to 14 s each on one H100.", "RPBE single point with a search for lower states in our DFT code (292 atoms): 109 s on 16 vCPUs (AMD EPYC).", "r²SCAN+rVV10 single point with a search for lower states in our DFT code, 3 runs (293 atoms): 14 to 16 s each on one H100.", "r²SCAN+rVV10 single point with a search for lower states in our DFT code (292 atoms): 242 s on 16 vCPUs (Intel Xeon).", "LC-ωPBE single point with a search for lower states in our DFT code, 3 runs (293 atoms): 72 to 111 s each on one H100.", "LC-ωPBE single point with a search for lower states in our DFT code (292 atoms): 80 s on one H200.", "r²SCAN displacements of hydrogen in our DFT code, 3 runs (293 atoms): 569 to 643 s each on 16 vCPUs (AMD EPYC 9755)."]}